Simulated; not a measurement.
{"formula": "CoAsS", "space_group": "Pmn2_1", "property": "self-trapping of a carrier as a small polaron", "of": {"carrier": "electron"}, "method": {"name": "r²SCAN supercell at one k-point, searched from several distortions in PBEsol, with the carrier's self-interaction avoided by taking its energy from an orbital of the distorted, neutral cell and its forces from a run with a twentieth of it", "program": "VASP 6.6.1, with our DFT code for the permittivities", "known_error": "In 34 cases in oxides and halides, of which only three were free holes, it agreed with measurement on whether a carrier traps itself."}, "caution": "The crystal's structure or ground state is in some doubt; see the notes after the results.", "structure": {"cell": {"a": 3.467, "b": 4.585, "c": 5.546}, "sites": [["Co", "2a", 0, 0.2388, 0], ["As", "2a", 0, 0.4585, 0.3758], ["S", "2a", 0, 0.0512, 0.6258]], "relaxed_in": "r²SCAN", "starting_structure": "a measured one from the Crystallography Open Database"}, "values": {"trapping_energy_eV": 0.0}, "ground_state": {"method": "r²SCAN", "program": "our DFT code", "energy_above_hull_meV_per_atom": 0, "magnetic_order": "none"}, "notes_on_the_results": {"notes": ["The supercell has 60 atoms, and its images lie 10.0 Å apart. In that cell, at one mean-value k-point, away from Γ, VASP relaxed three starting distortions with PBEsol, in which none bound the electron, and then the likeliest of them with r²SCAN. In r²SCAN, at that k-point, the undistorted cell's lowest empty orbital is 81% on Co, 10% on S and 9% on As, counting only what lies within spheres about the atoms, which would miss much of it if it is s-like.", "No self-trapped electron was found. From the likeliest starting structure it spread too far to count as localised in both functionals, even when the forces that it exerts on the atoms were artificially increased. So the trapping energy is given as 0. A large polaron, wider than the cell, isn't ruled out.", "A starting distortion around a single atom was calculated for Co and As, and for no other element. Co is kept low-spin, though an electron may really make it high-spin.", "The remaining notes are on the crystal's structure and ground state.", "The crystal's relaxation began in space group P2_1 with 6 atoms in the primitive cell, and ended within 0.03 Å of the higher symmetry of space group Pmn2_1.", "In r²SCAN, a gap as narrow as this crystal's is often half the real one, or less."]}, "run_times": {"this_property": ["Our DFT code, r²SCAN single point (6 atoms, 96 k-points): 7 s on 4 vCPUs (AMD EPYC).", "Our DFT code, r²SCAN DFPT Γ-point phonons, permittivity and Born charges with their ground state (6 atoms, 240 k-points, further k-points of its own for the field's response): 31 s on 16 vCPUs (AMD EPYC)."]}}